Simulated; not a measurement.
{"formula": "CsHI3", "space_group": "P-1", "property": "electric field gradients and quadrupole couplings", "method": {"name": "r²SCAN+rVV10", "program": "dft", "known_error": "In our tests on 74 crystals, 83 quadrupole couplings of various elements lay typically 10% from the measured ones, and within 25% four times in five, though small ones can be far off."}, "notes": ["The gradients are for atoms at rest. Vzz is the tensor's principal value of largest size. A coupling is the size of eQVzz/h, for the isotope's tabulated quadrupole moment Q (Stone, IAEA, INDC(NDS)-0833, 2021). A site's number counts its element's sites in the structure's order.", "Spin–orbit coupling is left out, which can move the gradients at and beside I. In our tests it moved some heavy elements' by next to nothing, and Bi's in Bi₂Se₃ by over half.", "Our tests had no ²H.", "The remaining notes are on the crystal's structure and ground state.", "The gap of a halide in r²SCAN+rVV10 is typically 25 to 35% too narrow, by our tests.", "With spin–orbit coupling a gap in r²SCAN+rVV10 is usually too narrow, so it needn't be nearer the real one than the gap without."], "caution": "The crystal's structure or ground state is in some doubt; see the notes after the results.", "structure": {"cell": {"a": 7.215, "b": 6.552, "c": 9.259, "alpha": 90.49, "beta": 94.84, "gamma": 111.22}, "sites": [["Cs", "2i", 0.1413, 0.3098, 0.2815], ["H", "2i", -0.035, 0.2437, 0.8432], ["I", "2i", 0.2414, 0.8372, 0.0548], ["I", "2i", 0.2103, 0.3212, 0.7111], ["I", "2i", 0.3972, 0.7997, 0.5635]], "relaxed_in": "r²SCAN+rVV10", "starting_structure": "a calculated one from the Alexandria database"}, "values": {"sites": {"Cs": {"Vzz_1e21_V_per_m2": -2.7, "asymmetry": 0.5, "isotope": "133Cs", "quadrupole_coupling_size_MHz": 0.224, "highest_NQR_line_MHz": 0.047}, "H": {"Vzz_1e21_V_per_m2": 0.67, "asymmetry": 0.06, "isotope": "2H", "quadrupole_coupling_size_MHz": 0.046, "highest_NQR_line_MHz": 0.035}, "I1": {"Vzz_1e21_V_per_m2": 66.6, "asymmetry": 0.04, "Vzz_axis": "towards a neighbouring H", "isotope": "127I", "quadrupole_coupling_size_MHz": 1107, "highest_NQR_line_MHz": 332}, "I2": {"Vzz_1e21_V_per_m2": 29.4, "asymmetry": 0.66, "Vzz_axis": "at 33° to the line to its nearest atom, an H", "isotope": "127I", "quadrupole_coupling_size_MHz": 490, "highest_NQR_line_MHz": 137}, "I3": {"Vzz_1e21_V_per_m2": 114, "asymmetry": 0.04, "Vzz_axis": "towards a neighbouring I", "isotope": "127I", "quadrupole_coupling_size_MHz": 1889, "highest_NQR_line_MHz": 566}}}, "ground_state": {"method": "r²SCAN+rVV10", "program": "dft", "energy_above_hull_meV_per_atom": 37, "magnetic_order": "none"}, "notes_on_the_results": {"notes": ["By Löwdin's projections, I1's p orbital along the axis of Vzz holds 1.37 electrons, and the two across it 1.89 each on average; I2's p orbital along the axis of Vzz holds 1.62 electrons, and the two across it 1.84 each on average; I3's p orbital along the axis of Vzz holds 1.20 electrons, and the two across it 1.90 each on average. These counts move charge from anions to cations, so they compare only between sites with like neighbours, and to about 0.03 electron. In our tests such counts followed large changes of a gradient, but not always those of about 10%.", "The remaining notes are on the crystal's structure and ground state.", "The crystal's relaxation moved far from the starting structure."]}, "run_times": {"this_property": ["r²SCAN+rVV10 single point with electric field gradients (10 atoms, 100 k-points): 7 s on 16 vCPUs (AMD EPYC).", "r²SCAN+rVV10 single point (10 atoms, 100 k-points): 9 s on 16 vCPUs (AMD EPYC).", "Together these used 4.3 vCPU-minutes."]}}